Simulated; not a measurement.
{"formula": "Ba2Si", "space_group": "Pnma", "property": "point defect", "of": {"defect": "Al on Si's site"}, "method": {"name": "r²SCAN supercell at one k-point, searched from several starting structures in PBEsol, corrected for its size, and set against HSE06's band edges", "program": "VASP 6.6.1, with our DFT code for the band edges and the permittivity, our DFT code for the search for higher spins, and pydefect 0.10.1 for the correction", "known_error": "Twenty-four acceptors' levels were 0.26 eV from measured ones on average, and mostly too deep; formation energies were 0.5 eV off for Schottky and Frenkel pairs, nearly all in halides, and a like calculation of neutral oxygen vacancies was 0.8 eV off."}, "notes": ["Charges from +3 to −1 were calculated, in a supercell of 48 atoms whose images lie 13.2 Å apart. There, at one mean-value k-point, away from Γ, VASP relaxed 17 defect structures with PBEsol, and then, with r²SCAN, the best at each charge that the defect held. A relaxation stops, often at its first step in the second functional, once it is predicted to gain under 4 meV more in the first or 8 meV in the second, and that gain is counted. One that runs out of steps may have up to 50 meV left. The size correction (after Kumagai and Oba) uses a static permittivity of 26 to 39 by axis, from our DFT code's perturbation theory with r²SCAN. That functional gives this crystal a direct gap of only 0.16 eV, so the permittivity is a rough one, from a coarse k-mesh that avoids the points of high symmetry."], "caution": "The crystal's structure or ground state is in some doubt; see the notes after the results.", "structure": {"cell": {"a": 8.465, "b": 5.411, "c": 10.121}, "sites": [["Ba", "4c", 0.0189, 0.25, 0.1715], ["Ba", "4c", 0.1464, 0.25, 0.5835], ["Si", "4c", 0.2492, 0.25, 0.9003]], "relaxed_in": "r²SCAN", "starting_structure": "a calculated one from the Materials Project"}, "values": {"host_band_gap_eV": 0.3, "stable_charges": null, "transition_levels": null, "formation_energy_with_fermi_level_at_valence_band_top_eV": {"+3": 1.36, "+2": 1.42, "+1": 0.62, "0": 0.49, "-1": 0.82}, "formation_energy_with_fermi_level_in_mid_gap_eV": 0.49, "growth_for_these_energies": {"favours_the_defect": "most", "chemical_potentials_from_elements_at_0_K_eV": {"Al": -0.53, "Si": -1.35}, "in_equilibrium_with": ["elemental Ba", "solid Ba₄Al₅ from the Materials Project"]}, "unpaired_electrons": {"0": 1}}, "ground_state": {"method": "r²SCAN", "program": "our DFT code", "energy_above_hull_meV_per_atom": 0, "magnetic_order": "none"}, "notes_on_the_results": {"notes": ["Aligned by the mean electrostatic potential, HSE06's valence-band top lies 0.18 eV below r²SCAN's, and its conduction-band bottom level with r²SCAN's, whose gap is 0.13 eV with the supercell's settings. Unless it is said below, a deep level stays put while those edges move, so its depth changes by that edge's shift.", "The defect came out neutral at every Fermi level, but that isn't settled, and it may well have a level in the gap. No positive state was found to be stable in the gap (though the crossing (+1/0) lies only 0.13 eV inside the valence band). No negative state was found to be stable in the gap (though the crossing (0/−1) lies only 0.02 eV inside the conduction band).", "At a charge of 0, with one unpaired electron and 48% of the atoms' spin on one Al and one Ba, it has 9 Ba at 3.38 to 4.02 Å, where Si had 9 Ba at 3.32 to 4.07 Å.", "Where a closed shell's last filled and first empty orbitals lay close in energy and were at least partly localised, our DFT code relaxed it in r²SCAN both without spin and as a triplet. For the charge of +3, where they lay 0.11 eV apart, the triplet was then relaxed in VASP too, and there it lies 0.29 eV lower than the closed shell, and so takes its place. No state with opposed spins and no net moment was sought.", "This method gives each carrier all of its band edge's move from r²SCAN to HSE06, or none of it, though a carrier may really take a part. Carriers that several atoms near the defect share are given none, which may leave the calculated state too low at a charge of +1 and 0. Carriers in a wide orbital are given all of it, which raises the calculated state by 0.2 eV at a charge of +1, and may be too much. That leaves the list of stable charges unsettled.", "Where this defect's charge is +3 or +2, an atom has left its site, or a carrier lies some way off, so the defect has no clear centre. The size correction's point charge is then put at whichever of several places, among the defect's parts, makes the correction largest. One point charge describes so extended a defect only roughly, so those energies and their levels are less sure.", "These numbers aren't settled, and are only for information. The only charge that came out stable is 0.", "At a charge of +1, where it isn't stable, the last carriers may be the band's own, which only so small a cell holds near the defect. By a count of its electrons this Al is a single acceptor, with a closed shell at a charge of −1. That misses being stable by no more than this method can err, so it may well be stable. In our runs such a defect very seldom keeps an odd electron at every Fermi level, so another stable charge and its level may well have been missed. Only the nearest neighbours are listed, so longer bonds may be left out.", "The remaining notes are on the crystal's structure and ground state.", "In r²SCAN, a gap as narrow as this crystal's is often half the real one, or less."]}, "run_times": {"this_property": ["Our DFT code, r²SCAN single point, 2 runs (12 atoms): 10 s (24 k-points) and 18 s (90 k-points) on 4 vCPUs (Intel Xeon).", "Our DFT code, HSE06 single point with band energies, 2 runs (12 atoms, 32 k-points): 69 s (bands at 2 k-points) and 92 s (bands at 4 k-points) on 32 vCPUs (Intel Xeon).", "Our DFT code, r²SCAN single point with band energies (12 atoms, 54 k-points, bands at 4 k-points): 15 s on 4 vCPUs (Intel Xeon).", "Our DFT code, r²SCAN DFPT permittivity and Born charges with their ground state (12 atoms, 24 k-points): 3.1 min on 16 vCPUs (Intel Xeon).", "Our DFT code, r²SCAN DFPT Γ-point phonons with their ground state (12 atoms, 24 k-points): 5.2 min on 16 vCPUs (Intel Xeon).", "pydefect, finite-size charge corrections, 21 runs: 2 to 3 s each on 4 vCPUs, summing to 48 s.", "Our DFT code, r²SCAN relaxation of a supercell's atoms, to compare its spins, 2 runs (48 atoms, 1 k-point): 69 s (3 steps) and 4.6 min (spin-polarised, 6 steps) on 4 vCPUs (Intel Xeon).", "Its runs, timed or not, include those on the perfect crystal, and any on an element, but not those behind its hull of competing phases."]}}